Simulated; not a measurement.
{"formula": "Cs2NaLi3Sb2", "space_group": "Pm", "property": "electric field gradients and quadrupole couplings", "method": {"name": "r²SCAN+rVV10", "program": "dft", "known_error": "In our tests on 74 crystals, 83 quadrupole couplings of various elements lay typically 10% from the measured ones, and within 25% four times in five, though small ones can be far off."}, "notes": ["The gradients are for atoms at rest. Vzz is the tensor's principal value of largest size. A coupling is the size of eQVzz/h, for the isotope's tabulated quadrupole moment Q (Stone, IAEA, INDC(NDS)-0833, 2021). A site's number counts its element's sites in the structure's order.", "Spin–orbit coupling is left out, which can move the gradients at and beside Sb. In our tests it moved some heavy elements' by next to nothing, and Bi's in Bi₂Se₃ by over half.", "The remaining notes are on the crystal's structure and ground state.", "Without spin–orbit coupling, a narrow gap in r²SCAN+rVV10 of a compound of Sb, Te, Hg or Tl can be too wide as well as too narrow."], "caution": "Some of these results are doubtful; see the notes after them.", "structure": {"cell": {"a": 7.012, "b": 4.934, "c": 7.615, "beta": 91.82}, "sites": [["Cs", "1a", 0, 0, 0], ["Cs", "1b", 0.2099, 0.5, 0.471], ["Na", "1a", 0.4839, 0, 0.7836], ["Li", "1a", 0.5389, 0, 0.1821], ["Li", "1b", 0.6938, 0.5, 0.3153], ["Li", "1b", 0.7073, 0.5, 0.6893], ["Sb", "1a", 0.77, 0, 0.493], ["Sb", "1b", 0.4734, 0.5, 0.0065]], "relaxed_in": "r²SCAN+rVV10", "starting_structure": "a calculated one from the Open Quantum Materials Database"}, "values": {"sites": {"Cs1": {"Vzz_1e21_V_per_m2": -4.18, "asymmetry": 0.65, "isotope": "133Cs", "quadrupole_coupling_size_MHz": 0.347, "highest_NQR_line_MHz": 0.071}, "Cs2": {"Vzz_1e21_V_per_m2": -7.17, "asymmetry": 0.0, "isotope": "133Cs", "quadrupole_coupling_size_MHz": 0.595, "highest_NQR_line_MHz": 0.127}, "Na": {"Vzz_1e21_V_per_m2": 2.16, "asymmetry": 0.04, "isotope": "23Na", "quadrupole_coupling_size_MHz": 5.43, "highest_NQR_line_MHz": 2.72}, "Li1": {"Vzz_1e21_V_per_m2": 0.27, "asymmetry": 0.12, "isotope": "7Li", "quadrupole_coupling_size_MHz": 0.262, "highest_NQR_line_MHz": 0.131}, "Li2": {"Vzz_1e21_V_per_m2": 0.26, "asymmetry": 0.02, "isotope": "7Li", "quadrupole_coupling_size_MHz": 0.256, "highest_NQR_line_MHz": 0.128}, "Li3": {"Vzz_1e21_V_per_m2": 0.25, "asymmetry": 0.12, "isotope": "7Li", "quadrupole_coupling_size_MHz": 0.245, "highest_NQR_line_MHz": 0.123}, "Sb1": {"Vzz_1e21_V_per_m2": 5.17, "asymmetry": 0.5, "Vzz_axis": "along a", "isotope": "121Sb", "quadrupole_coupling_size_MHz": 67.9, "highest_NQR_line_MHz": 19.5}, "Sb2": {"Vzz_1e21_V_per_m2": -6.88, "asymmetry": 0.83, "Vzz_axis": "along b", "isotope": "121Sb", "quadrupole_coupling_size_MHz": 90.4, "highest_NQR_line_MHz": 24.6}}}, "ground_state": {"method": "r²SCAN+rVV10", "program": "dft", "energy_above_hull_meV_per_atom": 22, "magnetic_order": "none"}, "notes_on_the_results": {"notes": ["By Löwdin's projections, Sb1's p orbital along the axis of Vzz holds 1.47 electrons, and the two across it 1.53 each on average; Sb2's p orbital along the axis of Vzz holds 1.56 electrons, and the two across it 1.50 each on average. These counts move charge from anions to cations, so they compare only between sites with like neighbours, and to about 0.03 electron. In our tests an imbalance of under 0.2 electron followed the gradient poorly.", "Where the asymmetry is near 1, Vzz's sign and axis say little."]}, "run_times": {"this_property": ["r²SCAN+rVV10 single point with electric field gradients (8 atoms, 144 k-points): 34 s on 4 vCPUs (Intel Xeon).", "r²SCAN+rVV10 single point (8 atoms, 144 k-points): 48 s on 4 vCPUs (Intel Xeon).", "Together these used 5.5 vCPU-minutes."]}}